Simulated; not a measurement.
{"formula": "BaMnO2Se", "space_group": "Cmcm", "property": "lattice thermal conductivity", "of": {"temperature_K": 600}, "method": {"name": "the phonons' Boltzmann equation with three-phonon, four-phonon and isotope scattering but none by spins, and wave-like tunnelling between branches, on forces from r²SCAN", "program": "The DFT code, phono3py 4.13 and FourPhonon 1.3, with our own scripts for the force constants", "known_error": "In our test of r²SCAN near 300 K on 44 crystals that are bonded in three dimensions, it lay typically 13% above single crystals' measured values and 50% above polycrystals', and one in ten was off by a factor of 2. None of those was a metal or a magnet, or held hydrogen."}, "notes": ["The crystal is taken as perfectly ordered, and any mixing of its elements on one kind of site, as in a solid solution, would usually lower the conductivity, and greatly if their masses differ widely.", "The conductivity is a mean over directions, for the perfect lattice as it is at 0 K, whether or not that survives to this temperature.", "The strongest bonds set the cubic forces' share, which says little of a loosely held atom.", "The carriers' medians are weighted by the heat that each mode carries, and that of the free path needn't be the product of the other two. These medians follow whichever modes still carry the heat, so more scattering can raise them.", "The carriers' speed along a direction is only its part that way, and the figures that name no direction are of the mean.", "Branches are counted from the lowest at each wavevector.", "The phonons' mesh has 990 wavevectors, and a listed mode's share of the heat is that of all its equivalent wavevectors together. The modes nearest Γ also stand for the longer waves that the mesh misses, so their shares, and those of the lowest frequencies, depend on the mesh. The four-phonon rates are sampled at random, so the lifetime and share of a mode that is scattered mostly that way can be far off.", "Tunnelling between branches is in the conductivity, and is left out of the shares of the heat and of the medians.", "The heat capacity and the diffusivity too are the vibrations' alone.", "Wavevectors q are in the reciprocal axes of the conventional cell. After ≡ comes the shortest equivalent one.", "The remaining notes are on the crystal's structure and ground state.", "r²SCAN can choose the wrong magnetic order, or give one to a crystal that really has none."], "caution": "Some of these results are doubtful; see the notes after them.", "structure": {"cell": {"a": 6.229, "b": 12.213, "c": 5.433}, "sites": [["Ba", "4c", 0, 0.1302, 0.25], ["Mn", "4c", 0, 0.5194, 0.25], ["O", "8e", 0.2977, 0, 0], ["Se", "4c", 0, 0.7141, 0.25]], "relaxed_in": "r²SCAN", "starting_structure": "a calculated one from the Alexandria database"}, "values": {"conductivity_W_per_m_K": 4.1, "conductivity_by_axis_W_per_m_K": {"a": 2.9, "b": 1.1, "c": 8.2}, "isotopically_pure_conductivity_W_per_m_K": 4.1, "conductivity_in_100_nm_grains_W_per_m_K": 3.6, "conductivity_by_axis_within_one_100_nm_grain_W_per_m_K": {"a": 2.5, "b": 0.9, "c": 7.6}, "frequency_below_which_heat_is_carried_in_100_nm_grains_cm-1": {"50%": 91, "90%": 337}, "percent_of_heat_by_the_lowest_three_branches_in_100_nm_grains": 34, "lattice_thermal_diffusivity_mm2_per_s": 2.1, "isochoric_heat_capacity_MJ_per_m3_K": 1.91, "heat_carriers": {"median_free_path_nm": 8.2, "median_speed_km_per_s": 3.2, "median_lifetime_ps": 2.3, "percent_of_heat_capacity_that_carries_half_the_heat": 5.5}, "heat_carriers_along_the_best_direction": {"median_speed_km_per_s": 5.0, "median_lifetime_ps": 1.3, "percent_of_heat_capacity_that_carries_half_the_heat": 3.5}, "heat_carriers_along_the_worst_direction": {"median_speed_km_per_s": 1.5, "median_lifetime_ps": 5.2, "percent_of_heat_capacity_that_carries_half_the_heat": 0.69}, "frequency_below_which_heat_is_carried_cm-1": {"50%": 76, "90%": 322}, "percent_of_heat_by_frequency_cm-1": {"0 to 100": 56, "100 to 200": 16, "200 to 300": 16, "300 to 400": 5, "400 to 500": 2, "500 to 600": 4, "over 600": 2}, "percent_of_heat_by_branch": {"1": 13, "2": 15, "3": 11, "4": 9, "5": 6, "6": 2, "7 to 30": 45}, "modes_that_carry_the_most_heat": [{"branch": 1, "at": "q = (0, 1/5, 0)", "equivalent_wavevectors": 2, "frequency_cm-1": 11, "speed_km_per_s": 1.9, "lifetime_ps": 160, "percent_of_heat": 1.2}, {"branch": 3, "at": "q = (1/9, 1/5, 0)", "equivalent_wavevectors": 4, "frequency_cm-1": 35, "speed_km_per_s": 4.8, "lifetime_ps": 11, "percent_of_heat": 1.0}, {"branch": 3, "at": "q = (1/9, 0, 0)", "equivalent_wavevectors": 2, "frequency_cm-1": 32, "speed_km_per_s": 5.3, "lifetime_ps": 11, "percent_of_heat": 0.7}, {"branch": 3, "at": "q = (1/9, 1/5, 1/11)", "equivalent_wavevectors": 8, "frequency_cm-1": 40, "speed_km_per_s": 3.8, "lifetime_ps": 7.0, "percent_of_heat": 0.7}, {"branch": 4, "at": "q = (5/9, 1/5, 1/11)", "equivalent_wavevectors": 8, "frequency_cm-1": 70, "speed_km_per_s": 6.9, "lifetime_ps": 2.7, "percent_of_heat": 0.7}, {"branch": 2, "at": "q = (1/9, 0, 0)", "equivalent_wavevectors": 2, "frequency_cm-1": 11, "speed_km_per_s": 1.9, "lifetime_ps": 76, "percent_of_heat": 0.6}, {"branch": 4, "at": "q = (4/9, 2/5, 1/11)", "equivalent_wavevectors": 8, "frequency_cm-1": 68, "speed_km_per_s": 6.6, "lifetime_ps": 2.8, "percent_of_heat": 0.6}, {"branch": 4, "at": "q = (4/9, 1/5, 1/11)", "equivalent_wavevectors": 8, "frequency_cm-1": 68, "speed_km_per_s": 6.5, "lifetime_ps": 2.8, "percent_of_heat": 0.6}], "heat_capacity_weighted_anharmonic_linewidth_percent_of_frequency": 3.8, "cubic_forces_at_classical_thermal_displacements_percent_of_harmonic": 24, "four_phonon_percent_of_heat_carrying_phonons_scattering": 16, "tunnelling_percent_of_conductivity": 8}, "ground_state": {"method": "r²SCAN", "program": "dft", "energy_above_hull_meV_per_atom": 99, "magnetic_order": "antiferromagnetic"}, "notes_on_the_results": {"notes": ["The force constants were fitted to the forces in 64 randomly displaced supercells, without the long-range forces of Born charges, which couldn't be calculated.", "The forces are those of the antiferromagnetic state that was calculated, at 0 K. Its spins then have less symmetry than the crystal, so the fit averages the force constants over their domains, and misses the harmonic forces by 4.7%. Heat that the spins carry is left out, and so is their scattering of phonons. That scattering would lower the lattice's part, above all where the spins are disordered. In our test at 300 K, MnF₂, MnO and MnTe, and NiO and Fe₂O₃ with a U, came out at 0.7 to 1.4 times their measured conductivities, but Cr₂O₃ at 3.4 times.", "The conductivity would be 22% higher without four-phonon scattering, and 6% lower in the relaxation-time approximation.", "Our own correction for the longest sound waves, which phono3py's mesh samples poorly, gives 3% of the conductivity.", "The grains' walls are taken to scatter every phonon. The conductivity in grains includes 0.31 W/(m K) of tunnelling, which was calculated again with the walls' scattering added to the modes' widths. The values by axis within one grain include tunnelling.", "Tunnelling isn't calculated again for the mean values without four-phonon scattering and with one isotope of each element, but is held at 0.31 W/(m K).", "By the fitted force constants, the lowest optical mode at Γ is 47 cm⁻¹, moving the atoms mostly along c, with 38% of its kinetic energy on O, 35% on Mn and 17% on Se; and the lowest mode of the waves that double the cell, at the zone-boundary point q = (1, 0, 0) ≡ (0, 1, 0), is 24 cm⁻¹, moving the atoms mostly along c, with 40% of its kinetic energy on Mn, 36% on O and 19% on Ba. Under 40 cm⁻¹ the fit can be off by tens of cm⁻¹, and can hide a weak instability. A mode can be low because its atoms are heavy, so these shares needn't show which atom is held most loosely.", "A separate calculation of its harmonic spectrum, by frozen waves, found no imaginary mode at its own wavevectors.", "The remaining notes are on the crystal's structure and ground state.", "The crystal's relaxation moved far from the starting structure.", "Without a U, the gap in r²SCAN of a compound with moments on an open d shell can be several times too narrow."]}, "run_times": {"this_property": ["Drawing of randomly displaced supercells: 2 s on 4 vCPUs (AMD EPYC).", "r²SCAN single point, 68 runs (spin-polarised): from 20 s (60 atoms, 6 k-points) to 2.4 min (100 atoms, 12 k-points) on 16 vCPUs (AMD EPYC), summing to 57 min.", "PBEsol+U single point, 4 runs (20 atoms, spin-polarised): from 10 s (18 k-points, light settings) to 19 s (24 k-points) on 4 vCPUs (AMD EPYC), summing to 58 s.", "PBEsol+U single point (20 atoms, 240 k-points, spin-polarised): 36 s on 16 vCPUs (AMD EPYC).", "PBEsol+U search for the lowest filling of the orbitals, 2 runs (20 atoms, 9 k-points, spin-polarised, light settings): 13 to 24 s each on 4 vCPUs (AMD EPYC).", "PBEsol+U relaxation, 2 runs (20 atoms, spin-polarised): 20 s (96 k-points, 2 steps) and 25 s (48 k-points, 8 steps) on 16 vCPUs (AMD EPYC).", "PBEsol+U single point with band energies, 2 runs (20 atoms, 240 k-points, spin-polarised): 39 s (bands at 40 k-points) and 73 s (bands at 169 k-points) on 16 vCPUs (AMD EPYC).", "phono3py and FourPhonon, phonon Boltzmann transport with three-phonon scattering and randomly sampled four-phonon processes, after a fit of force constants to given forces (10 atoms, 990 three-phonon q-points): 4.0 min on 16 vCPUs (AMD EPYC).", "Together these used 17 vCPU-hours."]}}